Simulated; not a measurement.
{"title": "Diffusion of Hf through Ni₃Si, by Ni vacancies", "series": ["Guests in Ni₃Si, on the Ni site", "Hf in silicides, on a metal's site"], "method": "Plane-wave PAW DFT in our DFT code, in a neutral periodic cell of the ideal crystal, of fixed size, at 0 K, with no zero-point energy or spin–orbit coupling. The learned potential PET-MAD-S 1.6 proposed starting structures, and gives none of the values. r²SCAN relaxed them with quicker settings: a 2×2×2 k-mesh, a smearing of 0.2 eV, coarser grids, larger cores for a host's late metals, and plane waves that fade out around 390 eV. r²SCAN's energies are single points at those structures, on a 7×7×7 mesh (interpolated from a coarser one) with that cutoff at 510 eV and a search for lower electronic and magnetic states, and are extrapolated from a smearing of 0.1 eV to none. PBEsol, RPBE and optB86b-vdW gave single points on the coarse mesh, with spin only where r²SCAN has moments and with those structures stretched to each one's own lattice, and take r²SCAN's correction for the mesh.", "search": "The potential found 8 forms and tried 36 paths between them. r²SCAN then made 9 relaxations, screened the saddles that could matter by single points, and made 5 climbing-image elastic bands, from bent starts. No saddle's vibrations were calculated. The search allows one vacancy, within 4.5 Å of the guest, and at most one host atom on a wrong site, so it leaves out clusters of vacancies. This is diffusion through the perfect lattice, while in a real film grain boundaries are often much faster.", "definitions": "The migration barrier is the highest saddle of the lowest path found on which the guest can travel without end, over the defect's lowest form. The pair has to travel as a whole, so the vacancy must also get round the guest, or leave it and come back. A binding energy is positive where the two attract. The activation energies are the highest saddle over the lone guest on its site, with and without the cost of making the vacancy, and hold at low temperature while few guests are paired. But where a vacancy costs less than the binding energy, most guests on these sites are paired in equilibrium, so the one with equilibrium vacancies counts from the pair, and equals the migration barrier. Clusters aren't allowed for. A guest that prefers another sort of site has to pay that difference too. A removed host atom goes to a reservoir at either of two limits. Each is where the host meets that pure element (face-centred cubic Ni; diamond-cubic Si) or, if that comes first, where the other element's vacancies cost nothing. Each method has its own limits, which are named as in r²SCAN. These are outer bounds, which ignore antisites, the host's other compounds and any that the guest would form. A relaxation volume is by how much the defect would swell a free crystal, and directions are on the conventional cell's three axes.", "known_errors": "Against measurements, the main method's activation energies with equilibrium vacancies, taken at a pure element's chemical potential or midway between the two and not at these records' narrower limits, were 51% off on average (2.25 eV, and at worst 101% too high, for Mo in MoSi₂) for 10 cases in TiC, ZrC, NbC, NiAl, MoSi₂, TiSi₂, CoSi₂ and TiN, and 9 were too high. That misses our mark for the values. The other functionals erred alike. The cell's size and the search's limits explain a part. The rest, which wasn't tested, is probably that real samples are off stoichiometry, and diffuse by clusters of defects or along boundaries. So diffusion in a real film may be many decades faster. The barrier wasn't checked apart from the other terms. In tests, a final mesh 1.6 times as dense moved 9 barriers by 0.01 eV on average (0.4% of their size, and 0.03 eV at most), and 21 vacancies' formation energies by 0.03 eV on average (1.4% of their size, and 0.13 eV at most). Cells of twice the size moved 14 barriers by 0.09 eV on average (3.0% of their size, and 0.39 eV at most), and 12 vacancies' formation energies by 0.07 eV on average (2.3% of their size, and 0.29 eV at most). VASP in our DFT code's place moved 7 barriers by 0.01 eV on average (0.3% of their size, and 0.02 eV at most), and 4 vacancies' formation energies by 0.01 eV on average (0.3% of their size, and 0.02 eV at most). The search can miss a lower path or form. Of 53 routes that a test searched again, twice as hard and with other potentials, 4 ended with a saddle or a resting form over 0.1 eV lower, and 2 with one that much higher, by up to 23% of the barrier. Binding energies are less sure in proportion. The denser mesh moved 7 of them by 0.03 eV on average (9% of their size, and 0.06 eV at most), and the larger cells moved 10 by 0.04 eV (10%, and 0.14 eV at most).", "doubts": ["Some of these results are doubtful; see the notes after them."], "host": {"name": "Ni₃Si", "structure": "Cu₃Au type", "space_group": "Pm-3m (221)", "r²SCAN lattice constants, Å": [3.464, 3.464, 3.464], "r²SCAN bulk modulus, GPa": 240, "supercell": "108 sites, at least 10.39 Å from their images", "formation energy, eV per atom": {"r²SCAN": -0.43, "PBEsol": -0.53, "RPBE": -0.43, "optB86b-vdW": -0.45}, "r²SCAN mean Bader charges, e": {"Ni": -0.16, "Si": 0.47}, "r²SCAN chemical potentials, in eV from the pure elements'": {"Ni-rich": {"Ni": 0.0, "Si": -1.74}, "Si-rich": {"Ni": -0.58, "Si": 0.0}}}, "values": {"migration barrier, eV": {"r²SCAN": 1.34, "PBEsol": 1.31, "RPBE": 0.99, "optB86b-vdW": 1.14}, "vacancy's formation energy, eV": {"against pure Ni": {"r²SCAN": 1.57, "PBEsol": 1.7, "RPBE": 1.43, "optB86b-vdW": 1.56}, "Ni-rich": {"r²SCAN": 1.57, "PBEsol": 1.7, "RPBE": 1.43, "optB86b-vdW": 1.56}, "Si-rich": {"r²SCAN": 0.99, "PBEsol": 1.0, "RPBE": 0.86, "optB86b-vdW": 0.96}}, "activation energy with equilibrium vacancies, eV": {"Ni-rich": {"PBEsol": 2.42, "RPBE": 1.97, "optB86b-vdW": 2.17}, "Si-rich": {"PBEsol": 1.71, "RPBE": 1.4, "optB86b-vdW": 1.57}}, "r²SCAN binding energy of a pair 4.24 Å apart, partly with the quicker settings, eV": 0.06, "the path's highest hop that moves the guest": {"in which": "the guest moves 1.57 Å", "its top over the lowest pair, eV": {"r²SCAN": 0.18, "PBEsol": 0.14, "RPBE": 0.07, "optB86b-vdW": 0.13}}, "directions": "That barrier is for travel in all three dimensions."}, "rates": {"about": "Each is log₁₀ of a rate in s⁻¹, as ν exp(−E/kT) with that functional's energy. ν is 4.6 THz, the frequency in a sine-shaped well of the limiting hop's r²SCAN height, length and mass. That leaves out the entropy and the number of equivalent hops, which can add two or more decades, and an error of 0.1 eV is 0.75 decades at 400 °C.", "one pair's passages over the highest saddle": {"100 °C": {"r²SCAN": -5.5, "PBEsol": -5.0, "RPBE": -0.7, "optB86b-vdW": -2.8}, "400 °C": {"r²SCAN": 2.6, "PBEsol": 2.9, "RPBE": 5.2, "optB86b-vdW": 4.1}, "800 °C": {"r²SCAN": 6.4, "PBEsol": 6.5, "RPBE": 8.0, "optB86b-vdW": 7.3}}}, "the lowest form, in r²SCAN": {"form": "The guest is on a site of Si, 0.2 Å from its centre. Empty or shared site: Ni (2.3 Å from the guest). An atom of Si (2.6 Å from the guest) stands on a site of Ni.", "guest's nearest atoms' distances, Å": {"Ni": [2.43, 2.48, 2.49, 2.49, 2.5, 2.53, 2.53, 2.6, 2.63, 2.63], "Si": [2.64]}, "guest's Bader charge, e": 1.56, "guest's Bader volume, Å³": 11.8, "guest's moment, μB": 0.0, "relaxation volume, Å³": 7.5, "atoms around the guest (x y z from it, Å)": "Ni 0.06 1.70 -1.74; Ni 1.82 1.68 0.13; Ni -1.77 -0.14 -1.74; Ni 0.01 1.54 1.96; Ni 1.85 -0.13 -1.67; Ni 0.03 -1.92 -1.65; Ni -1.77 -1.80 0.14; Ni 1.78 -1.89 0.13; Ni 1.83 -0.13 1.89; Ni 0.02 -1.82 1.90; Si -1.75 -0.20 1.97; Si 0.03 3.27 0.13; Si 0.05 -0.14 -3.29; Si 3.47 -0.14 0.13"}, "the highest saddle, in r²SCAN": {"on a hop in which": "an atom of Ni moves 2.27 Å", "that atom's nearest atoms' distances, Å": {"Si": [2.19, 2.19], "Ni": [2.4, 2.4, 2.48, 2.59], "Hf": [2.68]}, "guest's nearest atoms' distances, Å": {"Ni": [2.49, 2.49, 2.54, 2.56, 2.6, 2.6, 2.67, 2.68, 3.03], "Si": [2.63, 2.63, 2.74, 2.74]}, "guest's Bader charge, e": 1.55, "guest's Bader volume, Å³": 11.6, "guest's moment, μB": 0.0, "relaxation volume, Å³": 10.9}, "path": {"about": "Energies here are r²SCAN's with the quicker settings, over form A, which is the lowest with the final ones. These hops can be repeated without end, and each round advances the guest by 2.45 Å along [0 1 -1] on average.", "forms": {"A": {"energy, eV": 0.0, "form": "The guest is on a site of Si, 0.2 Å from its centre. Empty or shared site: Ni (2.3 Å from the guest). An atom of Si (2.6 Å from the guest) stands on a site of Ni."}, "B": {"energy, eV": 0.02, "form": "The guest is on a site of Ni, 0.44 Å from its centre. Empty site: Ni (2.0 Å from the guest)."}, "C": {"energy, eV": 0.62, "form": "The guest is on a site of Ni, 0.03 Å from its centre. Empty site: Ni (3.4 Å from the guest)."}, "D": {"energy, eV": 0.58, "form": "The guest is on a site of Ni, 0.05 Å from its centre. Empty site: Ni (3.5 Å from the guest)."}}, "hops": [{"from": "B", "to": "C", "in which": "an atom of Ni moves 2.27 Å", "top, eV": 1.33}, {"from": "C", "to": "B", "in which": "an atom of Ni moves 2.27 Å", "top, eV": 1.33}, {"from": "B", "to": "D", "in which": "an atom of Ni moves 2.18 Å", "top, eV": 1.23}, {"from": "D", "to": "B", "in which": "an atom of Ni moves 2.18 Å", "top, eV": 1.23}, {"from": "B", "to": "B", "in which": "the guest moves 1.57 Å", "top, eV": 0.15}]}, "notes_on_the_results": {"doubts": ["A host atom's hop limits the path, and atoms can take wrong sites well under its top. Cycles with two host atoms on wrong sites weren't tried, so the barrier is an upper bound.", "The host's atoms are arranged otherwise in the lowest pair than round the lone vacancy. The other methods take r²SCAN's choice for each, which may itself make their binding energies differ."]}, "run_times": ["r²SCAN relaxation of the perfect supercell, in our DFT code (108 atoms): 38 s on 16 vCPUs (AMD EPYC).", "r²SCAN single points at the full cutoff, on the fine mesh with a search for lower electronic states, and on the coarse mesh, in our DFT code, 8 runs (107 to 108 atoms): 41 to 80 s each on one H100.", "single points in PBEsol, RPBE, optB86b-vdW, in our DFT code, 4 runs (107 to 108 atoms): 10 to 32 s each on one H100.", "relaxations of a reference crystal or molecule in each functional, in our DFT code, 8 runs (1 to 8 atoms): 6 to 22 s each on 8 vCPUs (AMD EPYC).", "a search for forms and paths with the learned potential PET-MAD-S 1.6, which only proposes structures (107 atoms): 359 s on 8 vCPUs (AMD EPYC).", "a stretch of the search for the lowest path, which is many r²SCAN relaxations and elastic bands, in our DFT code (107 atoms): 106 s on one H100.", "a search for single sites' forms with the learned potential PET-MAD-S 1.6, which only proposes structures, 2 runs (107 to 108 atoms): 87 to 270 s each on 4 vCPUs (AMD EPYC, Intel Xeon).", "r²SCAN relaxations of one site, in our DFT code, 2 runs (107 to 108 atoms): 67 to 102 s each on 8 vCPUs (AMD EPYC, AMD EPYC 9755)."]}